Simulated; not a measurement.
{"formula": "CsAm(SO4)2", "space_group": "P-3", "property": "Bader charges", "method": {"name": "r²SCAN, with Bader's analysis of the density", "program": "our DFT code", "known_error": "In our tests on over 100 crystals, our DFT code's and VASP's mean charges of an element differed by 0.01 e in the median, and by about 0.3 e at most, in perchlorates, where our DFT code's match a calculation with all the electrons."}, "notes": ["A Bader charge is not an oxidation state: in a salt it's usually smaller, and in an alloy it also counts how the atoms share the space.", "Our own script averages the atoms' charges, and gives any maximum of the density on a bond between two like atoms of a non-metal or metalloid to those atoms.", "The values leave out spin–orbit coupling.", "The remaining notes are on the crystal's structure and ground state.", "Nearly all the compounds of Am from which the hull is built are copies of like elements' compounds, so a missing competing phase is likelier than usual.", "A partly filled 5f shell has several states in r²SCAN, and a calculation can end in one that is up to 0.1 eV per atom above the lowest, with another gap and another ranking of the magnetic orders. In our tests against measurement, r²SCAN bound trivalent americium too weakly, by about 0.8 eV for each Am atom, and tetravalent by 0.4. So it can make americium divalent where it really isn't.", "The ground state's moments on americium are the spins alone, without the orbital moments that spin–orbit coupling brings. In trivalent americium, the usual kind, the orbital moment cancels the spin, so americium may really have no moment.", "r²SCAN puts the filled 5f levels of americium too high and the empty ones too low, so the real gap may be much wider than r²SCAN's, as it was by 1.5 to 2 eV in our tests of three dioxides.", "With spin–orbit coupling a gap in r²SCAN is usually too narrow, so it needn't be nearer the real one than the gap without.", "r²SCAN can choose the wrong magnetic order, or give one to a crystal that really has none."], "values": {"mean_charges_e": {"Cs": 0.93, "Am": 2.29, "S": 4.09, "O": -1.43}, "mean_basin_volumes_Å3": {"Cs": 37.3, "Am": 18.6, "S": 3.6, "O": 17.9}}, "structure": {"cell": {"a": 5.389, "c": 8.798}, "sites": [["Cs", "1a", 0, 0, 0], ["Am", "1b", 0, 0, 0.5], ["S", "2d", "1/3", "2/3", 0.2795], ["O", "2d", "1/3", "2/3", 0.1147], ["O", "6g", 0.1032, 0.3866, 0.3394]], "relaxed_in": "r²SCAN", "starting_structure": "a guess, made by putting other elements into another crystal's structure, with its cell estimated from like compounds, by learned potentials and a fit to DFT's volumes"}, "ground_state": {"method": "r²SCAN", "program": "our DFT code", "energy_above_hull_meV_per_atom": 0, "magnetic_order": "antiferromagnetic"}, "notes_on_the_results": {"notes": ["The basins leave out 7% of the cell, where the density is under 0.001 electrons per bohr³."]}, "run_times": {"this_property": ["Our DFT code, r²SCAN single point with Bader charges (24 atoms, 96 k-points, spin-polarised): 9.2 min on 16 vCPUs (Intel Xeon)."]}}